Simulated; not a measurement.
{"formula": "Mg3Cu2", "space_group": "P-3m1", "property": "electric field gradients and quadrupole couplings", "method": {"name": "r²SCAN", "program": "dft", "known_error": "In our tests on 74 crystals, 83 quadrupole couplings of various elements lay typically 10% from the measured ones, and within 25% four times in five, though small ones can be far off."}, "notes": ["The gradients are for atoms at rest. Vzz is the tensor's principal value of largest size. A coupling is the size of eQVzz/h, for the isotope's tabulated quadrupole moment Q (Stone, IAEA, INDC(NDS)-0833, 2021). A site's number counts its element's sites in the structure's order."], "caution": "Some of these results are doubtful; see the notes after them.", "values": {"sites": {"Mg1": {"Vzz_1e21_V_per_m2": 2.49, "asymmetry": 0.0, "isotope": "25Mg", "quadrupole_coupling_size_MHz": 12.0, "highest_NQR_line_MHz": 3.6}, "Mg2": {"Vzz_1e21_V_per_m2": -1.39, "asymmetry": 0.0, "isotope": "25Mg", "quadrupole_coupling_size_MHz": 6.67, "highest_NQR_line_MHz": 2.0}, "Cu": {"Vzz_1e21_V_per_m2": -0.2, "asymmetry": 0.0, "Vzz_axis": "along c (towards a neighbouring Mg)", "isotope": "63Cu", "quadrupole_coupling_size_MHz": 1.05, "highest_NQR_line_MHz": 0.525}}}, "structure": {"cell": {"a": 4.401, "c": 5.358}, "sites": [["Mg", "1a", 0, 0, 0], ["Mg", "2d", "1/3", "2/3", 0.3508], ["Cu", "2d", "1/3", "2/3", 0.866]], "relaxed_in": "r²SCAN", "starting_structure": "a calculated one from the Alexandria database"}, "ground_state": {"method": "r²SCAN", "program": "dft", "energy_above_hull_meV_per_atom": 101, "magnetic_order": "none"}, "notes_on_the_results": {"notes": ["At Cu, a coarser mesh of k-points changes the gradient by 18%.", "By Löwdin's projections, Cu's d orbitals hold 9.87 electrons, and dxy + dx²−y² − (dxz + dyz)/2 − dz² is 0.00, with z along the axis of Vzz. These counts move charge from anions to cations, so they compare only between sites with like neighbours, and to about 0.03 electron. A positive imbalance makes Vzz more positive, but uneven p orbitals, which aren't counted, often outweigh it.", "At Mg1 and Mg2, a coarser mesh of k-points may change the gradient by up to a quarter, or by 0.04 × 10²¹ V/m² where it is small.", "The remaining notes are on the crystal's structure and ground state.", "Another structure of this formula, one from Alexandria in space group P4/mbm, lies 46 meV per atom below the crystal."]}, "run_times": {"this_property": ["r²SCAN single point with electric field gradients (5 atoms, 4,500 k-points): 10 s on 16 vCPUs (Intel Xeon).", "r²SCAN single point with electric field gradients (5 atoms, 2,304 k-points): 27 s on 4 vCPUs (Intel Xeon).", "r²SCAN single point (5 atoms, 972 k-points): 16 s on 4 vCPUs (Intel Xeon).", "Together these used 5.5 vCPU-minutes."]}}